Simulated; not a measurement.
{"subject": "Segregation of Cl in place of Si to the coincidence interface of tetragonal MoSi2(110) with N-terminated TiN(111)", "series": ["Guests in place of Si at the coincidence interface of tetragonal MoSi2(110) with N-terminated TiN(111), in which the guest changes", "Cl in place of Si at the interfaces of MoSi2 (C11b), in which the other material or the faces that meet changes"], "method": "Plane-wave PAW r²SCAN, at a cutoff of 510 eV, with no spin–orbit coupling, zero-point energy or entropy. The periodic cell has 141 sites and one guest for every 0.71 nm² of the interface, 9.0 Å from its images. Its size is fixed, and its second interface, whose atoms are held, is 14.2 Å away across the MoSi2. The learned potential PET-MAD proposed forms at the interface from 59 starts. r²SCAN relaxed 7 of those forms, mostly the likeliest to be lowest. The perfect crystal, in a cell of 81 sites, was searched likewise. Throughout, the perfect crystal included, the guest replaces one Si atom. It may prefer another sort of site, which isn't compared here. A guest beside a vacancy wasn't tried, and a large one may lie lower there. Nor was it tried on the sites of the TiN or inside that, where it may lie lower. Relaxations ran to 0.015 eV/Å, looser than the program's default, on 6 k-points with a Gaussian smearing of 0.25 eV. Each energy is a single point on 35 k-points, at a smearing of 0.15 eV, with a search for lower electronic states, extrapolated to no smearing. In those the program solves a few k-points and interpolates to the rest, which isn't its default, and the search's trials take a coarser mesh. The other cells' meshes are about as dense. The other methods are such single points on r²SCAN's lowest structures, scaled to their own volume of MoSi2: PBEsol (480 eV, lengths × 0.9978) and RPBE (480 eV, lengths × 1.0101). Neighbours are an element's atoms up to 1.25 times as far as its nearest. A segregation energy is a form's energy less that of the guest's lowest form in the perfect crystal, so a negative one means that the interface binds it. The perfect crystal's lowest form was also relaxed in r²SCAN in a cell of 432 sites. That changes its lowest energy by +0.02 eV in r²SCAN, +0.01 eV in PBEsol and +0.02 eV in RPBE, and the segregation energies count from there. Whether the guest would dissolve or precipitate isn't tested.", "known_errors": "In our tests on 6 cases at interfaces, twice the area moved the lowest segregation energy by 0.04 eV on average (8% of the mean size, and at most 0.11 eV), and the change in the work of separation by 0.07 eV on average (8% of the mean size, and at most 0.18 eV). Harder searches on other potentials found a form over 0.05 eV lower, in the bulk or at the interface, in none of 20 random cases, and on the faces in 4 of 20. None of those tests had a compound wire or SiO2. In MoSi2 and WSi2 a defect's energy can converge slowly with the cell's size. So a weak binding's sign may differ at a lower coverage. ", "lab_check": "Too few measurements could be compared to pass or fail our segregation energies at interfaces. Against the only one, a loosely measured enthalpy at Al's interface with Al₂O₃, r²SCAN bound the guest too weakly, by 57% of the measured size.", "clean_interface": {"method": "r²SCAN", "surface_cells_of_wire_and_partner": [4, 9], "angle_between_their_shortest_lattice_vectors_deg": 0.1, "wire_strain_percent": 0, "partner_principal_strains_percent": [0.9, 0.6], "wire_thickness_A": 14.2, "partner_thickness_A": 9.4, "wire_atoms_in_a_full_layer": 12, "wire_atoms_added_at_the_interface": 6, "wires_outer_layers": [{"atoms": 6, "spacing_from_the_partners_first_layer_A": 0.97}, {"atoms": 12, "spacing_from_the_partners_first_layer_A": 3.25}], "pairs_across_the_interface": {"Mo-N": {"shortest_A": 2.11, "within_2.7_A": {"pairs_per_nm2": 8.5, "mean_A": 2.15}}, "Mo-Ti": {"shortest_A": 2.66, "within_3.77_A": {"pairs_per_nm2": 8.5, "mean_A": 2.81}}, "Si-N": {"shortest_A": 1.81, "within_2.18_A": {"pairs_per_nm2": 16.9, "mean_A": 1.86}}, "Si-Ti": {"shortest_A": 2.41, "within_3.25_A": {"pairs_per_nm2": 14.1, "mean_A": 2.8}}}, "work_of_separation_J_m2": 3.15, "parted_face": "The faces keep the interface's own arrangement or number of atoms, so they aren't both perfect.", "work_of_adhesion_against_a_perfect_face_J_m2": 2.27, "work_of_parting_one_layer_within_the_wire_J_m2": 4.23, "found_by": "learned potentials' searches over translations and the number of the wire's formula units, with the lowest forms relaxed in r²SCAN. The orientation and termination were chosen, and the interface was kept sharp."}, "in_the_perfect_crystal": [{"form": "in place of Si", "r²SCAN": {"site_without_the_guest": {"neighbours": "9 Si at a mean 2.88 Å and 5 Mo at a mean 2.60 Å", "Voronoi_volume_A3": 13.4}, "guest_to_neighbours_A": {"Mo": [2.45, 2.72, 2.72, 2.73, 2.73], "Si": [2.66, 2.66, 2.66, 2.67, 2.79, 3.2, 3.2, 3.2, 3.21]}, "guest_Voronoi_volume_A3": 14.3, "largest_move_of_the_host_A": 0.12, "guest_Bader_charge_e": -0.69}}], "at_the_interface": [{"form": "in place of Si, 1.2 Å from the plane (the roomiest site)", "such_places_per_nm2": 1.41, "r²SCAN": {"site_without_the_guest": {"neighbours": "4 Si at a mean 2.58 Å and 4 Mo at a mean 2.63 Å", "Voronoi_volume_A3": 16.6}, "guest_off_that_site_A": 0.73, "guest_to_neighbours_A": {"Mo": [2.67, 2.75, 2.76], "Si": [2.73, 2.83, 2.83, 3.12, 3.33], "N": [2.92, 3.38, 3.38]}, "guest_Voronoi_volume_A3": 19.0, "largest_move_of_the_host_A": 0.24, "guest_Bader_charge_e": -0.59, "segregation_energy_eV": -3.15}}, {"form": "in place of Si, 1.1 Å from the plane", "such_places_per_nm2": 2.82, "r²SCAN": {"site_without_the_guest": {"neighbours": "4 Si at a mean 2.60 Å, 4 Mo at a mean 2.60 Å and 3 N at a mean 3.79 Å", "Voronoi_volume_A3": 15.6}, "guest_off_that_site_A": 1.42, "guest_to_neighbours_A": {"Si": [2.17], "Mo": [2.51, 2.53], "N": [2.87, 2.93, 3.26]}, "guest_Voronoi_volume_A3": 18.0, "largest_move_of_the_host_A": 0.47, "guest_Bader_charge_e": -0.76, "segregation_energy_eV": -2.94}}, {"form": "in place of Si, 1.4 Å from the plane", "such_places_per_nm2": 1.41, "r²SCAN": {"site_without_the_guest": {"neighbours": "6 Si at a mean 2.76 Å, 4 Mo at a mean 2.58 Å and 3 N at a mean 3.79 Å", "Voronoi_volume_A3": 15.5}, "guest_off_that_site_A": 0.68, "guest_to_neighbours_A": {"Mo": [2.56, 2.68, 2.72], "Si": [2.65, 2.69, 2.93, 3.11, 3.11, 3.12, 3.19], "N": [2.96, 3.38, 3.46]}, "guest_Voronoi_volume_A3": 17.4, "largest_move_of_the_host_A": 0.61, "guest_Bader_charge_e": -0.6, "segregation_energy_eV": -2.75}}, {"form": "off its site, 0.5 Å from the plane, with one Si site (the tightest) left empty 1.6 Å away", "such_places_per_nm2": 1.41, "r²SCAN": {"site_without_the_guest": {"neighbours": "3 N at a mean 1.83 Å and 1 Mo at a mean 2.43 Å", "Voronoi_volume_A3": 11.6}, "guest_off_that_site_A": 1.56, "guest_to_neighbours_A": {"Si": [2.22], "Mo": [2.3, 2.36], "N": [2.42, 2.66, 2.91], "Ti": [2.95]}, "guest_Voronoi_volume_A3": 14.7, "largest_move_of_the_host_A": 0.42, "guest_Bader_charge_e": -0.75, "segregation_energy_eV": -2.31}}, {"form": "in place of Si, 0.8 Å from the plane", "such_places_per_nm2": 1.41, "r²SCAN": {"site_without_the_guest": {"neighbours": "4 Si at a mean 2.72 Å and 6 Mo at a mean 2.65 Å", "Voronoi_volume_A3": 14.9}, "guest_off_that_site_A": 1.37, "guest_to_neighbours_A": {"Si": [2.34], "Mo": [2.55, 2.55, 2.65, 2.65], "N": [2.74, 2.74]}, "guest_Voronoi_volume_A3": 17.5, "largest_move_of_the_host_A": 0.43, "guest_Bader_charge_e": -0.75, "segregation_energy_eV": -1.91}}, {"form": "off its site, 0.4 Å from the plane, with one Si site left empty 1.5 Å away", "such_places_per_nm2": 1.41, "r²SCAN": {"site_without_the_guest": {"neighbours": "3 N at a mean 1.91 Å, 1 Ti at a mean 2.41 Å and 1 Mo at a mean 2.42 Å", "Voronoi_volume_A3": 13.2}, "guest_off_that_site_A": 1.53, "guest_to_neighbours_A": {"Si": [2.19, 2.72], "Mo": [2.35], "N": [2.41, 2.67, 2.8]}, "guest_Voronoi_volume_A3": 16.4, "largest_move_of_the_host_A": 0.37, "guest_Bader_charge_e": -0.72, "segregation_energy_eV": -1.75}}], "lowest_form": {"segregation_energy_eV": {"r²SCAN": -3.15, "PBEsol": -2.64, "RPBE": -2.79}, "agreement": "The methods agree on the sign. In r²SCAN, PBEsol and RPBE the interface binds the guest. They span 0.51 eV, or 16% of the largest."}, "cohesion": {"method": "The cell is parted between its two materials by 13 Å of vacuum, with a dipole correction, and relaxed. The change in the work of separation is the guest's energy on the faces less that in its lowest form at the interface (Rice and Wang's measure), so a positive one strengthens it and a negative one embrittles it. This is ideal brittle parting, with no plasticity, and it matters only as far as the guest gathers there. r²SCAN relaxed 7 forms on the faces, all but one from the potential. The two materials stay joined at the cell's second interface.", "lab_check": "This sort missed its lab check, of the sign of a guest's effect on adhesion. With the guest in the lowest form that counted on either face, r²SCAN (in some cases r²SCAN+rVV10) had the right sign in 12 of 13 cases where it lowers a measured adhesion, and in 6 of 11 where it raises one (3 of 11 before we found values on oxides' faces unsound, and stopped counting them). With the guest kept on the wire's face those were 9 of 13 and 9 of 11. Most of the measurements are loose, and a bare face can be far more reactive than a real one.", "doubts": ["Some of these results are doubtful; see the notes after them."], "with_the_guest_on_the_face_of_the_wire": {"form": "1.5 Å beyond the outermost plane of the face of MoSi2, with one Si site left empty 2.2 Å away", "r²SCAN": {"site_without_the_guest": {"neighbours": "3 Si at a mean 2.48 Å and 2 Mo at a mean 2.55 Å"}, "guest_off_that_site_A": 2.18, "guest_to_neighbours_A": {"Mo": [2.29]}, "largest_move_of_the_host_A": 3.09, "guest_Bader_charge_e": -0.56, "change_in_work_function_eV": 0.32, "segregation_energy_eV": -6.39}, "change_in_work_of_separation_eV_per_guest": {"r²SCAN": -3.24, "PBEsol": -3.11, "RPBE": -3.34}, "at_this_coverage": {"r²SCAN": {"J_m2": -0.73, "percent_of_the_clean_work": -23.3}}, "agreement": "The methods agree on the sign. In r²SCAN, PBEsol and RPBE it lowers the work of separation of the interface. They span 0.23 eV, or 7% of the largest."}, "with_the_guest_on_the_face_of_the_other_material": {"form": "on an atom of Ti that has come out through the N layer of the face of TiN, with one Si site left empty on the other face", "r²SCAN": {"site_without_the_guest": {"neighbours": "4 Si at a mean 2.59 Å and 4 Mo at a mean 2.62 Å"}, "guest_to_neighbours_A": {"Ti": [2.2]}, "largest_move_of_the_host_A": 1.57, "guest_Bader_charge_e": -0.56, "change_in_work_function_eV": 0.17, "segregation_energy_eV": -4.06}, "change_in_work_of_separation_eV_per_guest": {"r²SCAN": -0.9, "PBEsol": -0.15, "RPBE": -1.24}, "at_this_coverage": {"r²SCAN": {"J_m2": -0.2, "percent_of_the_clean_work": -6.5}}, "agreement": "The methods agree on the sign. In r²SCAN, PBEsol and RPBE it lowers the work of this parting, which isn't the easiest. They span 1.09 eV, or 88% of the largest."}, "notes_on_the_results": {"doubts": ["The host's moves on the faces count from a stored cell, which moves by up to 1.1 Å with no guest.", "In r²SCAN, PBEsol and RPBE, on the faces, the cell without the guest is magnetic, and the guest can change its moments.", "So its faces are metastable, and the value of a guest that disturbs them is unsure by up to about 0.3 eV."]}}, "structure": {"about": "The lowest form at the interface, relaxed in r²SCAN, in Å, from the guest outwards. The interface is normal to z.", "cell": [[9.035, 0.0, 0.0], [4.496, 7.837, 0.0], [1.022, 0.592, 23.645]], "atoms": "Cl 0.00 0.00 0.00; Mo -2.18 -1.27 -0.88; Si 2.28 1.32 -0.73; Mo -0.07 2.64 -0.76; Mo 2.26 -1.38 -0.76; Si -2.36 1.33 -0.80; Si -0.01 -2.72 -0.79; N -1.05 -0.61 2.65; Si -2.34 -1.36 1.56; Si -1.10 -0.64 -3.07; Mo 1.18 0.68 -3.09; N 0.44 2.19 2.53; N 2.12 -0.71 2.53; Si -0.86 3.00 1.57; Si 2.18 -2.24 1.57; Si -1.11 1.93 -2.99; Si 1.12 -1.93 -2.99; Mo 2.12 2.83 1.40; Mo 3.51 0.42 1.40; Ti -0.90 1.13 3.66; Ti 0.53 -1.35 3.66; N -2.37 2.30 2.39; N 0.82 -3.21 2.39; Ti 2.11 1.22 3.53; Si -4.41 -0.10 -0.73; Si -2.28 -3.79 -0.73; Si 1.11 3.26 -3.00; N -3.79 -0.57 2.49; Si 3.38 -0.66 -3.00; N -2.38 -3.01 2.49; Mo -3.40 0.65 -3.04; Mo -1.12 -3.28 -3.04; Ti -2.42 -1.41 3.97; N 0.61 0.35 4.86; Si -3.36 -1.95 -3.03; Si 3.38 1.95 -3.01; N 3.83 2.21 2.51; Mo 4.50 2.60 -0.77; Si -4.50 -2.61 -0.83; Si 0.02 0.01 -5.31; Ti 0.68 3.90 3.71; Ti 3.72 -1.35 3.71; N -2.40 0.38 4.97; N -0.86 -2.27 4.97; N -0.90 2.96 4.94; N 2.13 -2.26 4.94; Si 2.24 1.29 -5.27; Si -2.27 1.30 -5.28; Mo -2.25 -1.31 -5.29; Si 0.00 -2.62 -5.28; Mo -0.01 2.61 -5.30; Mo 2.26 -1.32 -5.30; N 2.12 2.96 4.88; N 3.62 0.36 4.88; Si 5.19 3.00 1.55; Ti -0.91 -0.53 6.17; Ti 3.57 3.90 3.71; Ti 5.16 1.15 3.71; Ti 0.60 2.08 6.09; Ti 2.11 -0.53 6.09; N -3.93 -2.28 5.00; N -5.52 -3.20 2.43; Ti -2.40 2.09 6.17; Ti 0.62 -3.13 6.17; Si -4.51 0.00 -5.29; Si -2.24 -3.92 -5.29; Si 5.62 3.25 -3.02; Mo -5.64 -3.27 -3.04; Ti -3.89 -0.52 6.18; Ti -2.38 -3.12 6.18; Ti 3.63 2.10 6.08; Mo 4.51 2.61 -5.30; Si -4.53 -2.63 -5.28; N -0.87 1.22 7.37; N 0.63 -1.37 7.37; Si -1.13 -0.66 -7.54; Mo 1.12 0.65 -7.57; N 5.13 2.97 4.94; N 2.11 1.22 7.35; Si -6.77 -3.93 -0.84; Si -1.12 1.96 -7.56; Si 1.14 -1.95 -7.56; N -2.39 -1.39 7.43; Si 1.10 3.24 -7.56; Si 3.36 -0.66 -7.56; Mo -3.39 0.64 -7.54; Mo -1.13 -3.27 -7.54; N 0.61 3.82 7.35; N 3.62 -1.37 7.35; Si -3.37 -1.96 -7.54; Si 3.38 1.95 -7.54; Ti 6.64 3.84 3.89; Ti 0.62 0.35 8.62; Ti -5.37 -3.11 6.15; Ti -2.39 0.38 8.67; Ti -0.86 -2.27 8.67; N 3.62 3.82 7.36; N 5.12 1.23 7.36; Ti -0.93 2.98 8.60; Ti 2.13 -2.29 8.60; Ti 2.11 2.96 8.57; Ti 3.62 0.36 8.57; Si -6.76 -3.92 -5.28; N -0.80 -0.47 9.73; Ti -3.91 -2.27 8.67; Si 0.02 0.01 -9.87; Si 5.61 3.24 -7.54; Mo -5.65 -3.28 -7.54; N 0.62 2.11 9.79; N 2.14 -0.52 9.79; Mo -2.25 -1.30 -9.77; N -2.38 2.09 9.64; N 0.63 -3.11 9.64; Si -2.27 1.29 -9.81; Si -0.01 -2.62 -9.81; Mo -0.01 2.59 -9.84; Mo 2.24 -1.31 -9.84; Si 2.21 1.28 -9.92; N -4.01 -0.45 9.64; N -2.38 -3.26 9.64; Ti 5.13 2.97 8.62; N 3.63 2.10 9.73; N 6.63 3.84 7.38; Si -4.54 0.02 -9.81; Si -2.24 -3.95 -9.81; Si -4.55 -2.64 -9.72; Mo 4.48 2.59 -9.76; N -5.37 -3.11 9.63; Si -0.22 -0.13 11.46; Mo 2.15 1.24 11.27; Si -0.10 2.52 11.45; Si 2.14 -1.34 11.45; Mo -2.38 1.31 11.67; Mo -0.05 -2.72 11.67; Si 2.15 4.03 11.38; Si 4.57 -0.15 11.38; Si -3.44 -2.00 -11.75; Si 4.33 2.50 11.42; Si -6.76 -3.92 -9.76; Mo -4.68 -2.71 11.68; Si 6.67 3.86 11.82"}, "run_times": ["relaxations with the learned potential PET-MAD, which propose the guest's sites, 3 runs (81 to 141 atoms): 35 to 846 s each on 16 vCPUs (AMD EPYC, Intel Xeon).", "r²SCAN relaxation, 15 runs (81 to 141 atoms): 67 to 792 s each on 8 vCPUs (AMD EPYC, Intel Xeon).", "r²SCAN single point, with a search for lower electronic states, in the DFT code, 4 runs (81 atoms): 231 to 413 s each on 8 vCPUs (AMD EPYC).", "PBEsol stresses of the perfect crystal, for its lattice, in the DFT code (3 atoms): 20 s on 16 vCPUs (AMD EPYC).", "PBEsol single point, with a search for lower electronic states, in the DFT code, 4 runs (81 atoms): 127 to 210 s each on 8 vCPUs (AMD EPYC).", "RPBE stresses of the perfect crystal, for its lattice, in the DFT code (3 atoms): 19 s on 16 vCPUs (AMD EPYC).", "RPBE single point, with a search for lower electronic states, in the DFT code, 4 runs (81 atoms): 194 to 352 s each on 8 vCPUs (AMD EPYC, Intel Xeon).", "r²SCAN single point, with a search for lower electronic states, in the DFT code, 7 runs (141 atoms): 605 to 1,987 s each on 16 vCPUs (AMD EPYC, AMD EPYC 9755, Intel Xeon 6975P-C).", "PBEsol single point, with a search for lower electronic states, in the DFT code, 2 runs (141 atoms): 764 to 1,305 s each on 16 vCPUs (Intel Xeon).", "PBEsol single point, with a search for lower electronic states, in the DFT code, 2 runs (141 atoms): 29 to 33 s each on one H200.", "RPBE single point, with a search for lower electronic states, in the DFT code, 2 runs (141 atoms): 266 to 548 s each on 16 vCPUs (AMD EPYC, Intel Xeon).", "RPBE single point, with a search for lower electronic states, in the DFT code, 2 runs (141 atoms): 32 to 33 s each on one H200.", "r²SCAN relaxation (141 atoms): 34 s on one H200.", "r²SCAN relaxation, 13 runs (141 atoms): 515 to 3,728 s each on 16 vCPUs (AMD EPYC, Intel Xeon).", "r²SCAN single point, with a search for lower electronic states, in the DFT code (141 atoms): 35 s on one H200.", "r²SCAN single point, with a search for lower electronic states, in the DFT code, 4 runs (141 atoms): 423 to 962 s each on 32 vCPUs (AMD EPYC, Intel Xeon).", "PBEsol single point, with a search for lower electronic states, in the DFT code, in which at least one calculation stopped for want of memory, 2 runs: 144 to 181 s each on 16 vCPUs (AMD EPYC).", "PBEsol single point, with a search for lower electronic states, in the DFT code, 2 runs (141 atoms): 561 to 775 s each on 32 vCPUs (Intel Xeon).", "RPBE single point, with a search for lower electronic states, in the DFT code, in which at least one calculation stopped for want of memory, 2 runs: 238 to 271 s each on 16 vCPUs (AMD EPYC, Intel Xeon).", "RPBE single point, with a search for lower electronic states, in the DFT code, 2 runs (141 atoms): 495 to 691 s each on 32 vCPUs (Intel Xeon).", "rev-vdW-DF2 stresses of the perfect crystal, for its lattice, in the DFT code (3 atoms): 36 s on 16 vCPUs (Intel Xeon).", "rev-vdW-DF2 single point, with a search for lower electronic states, in the DFT code, 2 runs (81 atoms): 102 to 119 s each on 8 vCPUs (AMD EPYC).", "r²SCAN relaxation (432 atoms): 22 s on one H100.", "r²SCAN single point, with a search for lower electronic states, in the DFT code, 2 runs (432 atoms): 69 to 87 s each on one H100.", "PBEsol single point, with a search for lower electronic states, in the DFT code, 2 runs (432 atoms): 21 to 34 s each on one H100.", "RPBE single point, with a search for lower electronic states, in the DFT code, 2 runs (432 atoms): 23 to 35 s each on one H100.", "rev-vdW-DF2 single point, with a search for lower electronic states, in the DFT code, 2 runs (432 atoms): 25 to 34 s each on one H100."]}